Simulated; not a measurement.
{"formula": "CsAu2AsS4", "space_group": "I222", "property": "band gap", "method": {"name": "HSE06, without phonons or spin–orbit coupling, but for the values that name the coupling", "program": "dft", "known_error": "In our tests on 150 semiconductors to which it gave 1 to 4 eV, HSE06 missed the measured gap by 0.3 eV on average, and was up to about 1 eV too narrow in ionic ones."}, "notes": ["The change that spin–orbit coupling makes to the gap is from HSE06 made self-consistent with it.", "In our tests on 16 gaps under 4 eV, HSE06 with the coupling was 0.2 eV narrower than measured on average, and it can be 1 eV narrower in an ionic crystal.", "Coordinates of k are in the reciprocal axes of the conventional cell."], "structure": {"cell": {"a": 6.18, "b": 8.133, "c": 8.877}, "sites": [["Cs", "2a", 0, 0, 0], ["Au", "4j", 0, 0.5, 0.1672], ["As", "2c", 0, 0, 0.5], ["S", "8k", 0.1937, 0.1614, 0.3525]], "relaxed_in": "r²SCAN+rVV10", "starting_structure": "a calculated one from the Alexandria database"}, "values": {"band_gap_eV": 2.23, "gap_type": "direct", "valence_top_at": "zone-boundary point k = (0, 0, 1)", "conduction_bottom_at": "zone-boundary point k = (0, 0, 1)", "least_direct_gap_eV": 2.23, "band_gap_with_spin_orbit_eV": 2.16, "least_direct_gap_with_spin_orbit_eV": 2.16}, "ground_state": {"method": "r²SCAN+rVV10", "program": "dft", "energy_above_hull_meV_per_atom": 40, "band_gap_eV": 1.56, "band_gap_with_spin_orbit_eV": 1.49, "magnetic_order": "none"}, "run_times": {"this_property": ["HSE06 single point with band energies, 2 runs (8 atoms): 12 s (3×3×3 k-mesh, bands at 2 k-points) and 28 s (45 k-points, bands at 7 k-points) on 16 vCPUs (Intel Xeon).", "HSE06+SOC single point with band energies (8 atoms, 3×3×3 k-mesh, bands at 2 k-points): 2.1 min on 16 vCPUs (Intel Xeon).", "Together these used 45 vCPU-minutes."]}}